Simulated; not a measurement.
{"formula": "MnPd7P2", "space_group": "I4/mmm", "property": "surface energy and work function", "of": {"face": "(1 0 3)", "terminations": ["Pd, with Pd at 0.64 Å and Pd at 0.84 Å beneath it as cut", "Pd, with Pd at 0.20 Å, Pd at 0.41 Å and MnP2 at 1.05 Å beneath it as cut"]}, "method": {"name": "r²SCAN on a slab", "program": "dft", "known_error": "In our r²SCAN tests on four faces of Fe and Ni, work functions were 0.25 to 1.0 eV too low, and Fe's mean surface energy matched measurement; other magnets' are untested."}, "notes": ["The slab was started in the crystal's magnetic order, and no other was tried at the face.", "The surface stress is rough: in our test on one face of a metal, it went from 0.8 to 1.9 N/m with the mesh and the thickness.", "The moments are sizes, for each element's outermost atoms, however deep those lie. Each is within a sphere whose radius is about 0.4 of its atom's shortest bond, so a change in that bond at the face changes the value by that alone.", "The slab's two sides differ, so its energy and stress are their means, and any pair of numbers is in the order of the terminations.", "The slab is bare and stoichiometric. A learned potential (PET-OMat) chose its cut and starting positions, from which r²SCAN relaxed it, with its middle held. A reconstruction may have been missed, and no other thickness was tried.", "The remaining notes are on the crystal's structure and ground state.", "r²SCAN can give a metal moments that are too large, or that the real one lacks, and can choose the wrong order."], "structure": {"cell": {"a": 3.94, "c": 19.409}, "sites": [["Mn", "2a", 0, 0, 0], ["Pd", "2b", 0, 0, 0.5], ["Pd", "4d", 0, 0.5, 0.25], ["Pd", "8g", 0, 0.5, 0.1035], ["P", "4e", 0, 0, 0.3292]], "relaxed_in": "r²SCAN", "starting_structure": "a calculated one from the Alexandria database", "slab": {"atoms": 40, "thickness_A": 13.5, "surface_cell": {"a": 3.94, "b": 11.53, "gamma": 99.8}}}, "values": {"mean_surface_energy_J_per_m2": 1.31, "work_function_eV": [4.5, 4.48], "mean_tensile_surface_stress_averaged_over_directions_N_per_m": 1.3, "outer_atoms_move_out_from_slab_middle_A": [{"Pd": -0.16}, {"Pd": -0.1}], "moment_within_spheres_of_topmost_atoms_μB": [{"Mn": 4.26}, {"Mn": 4.35}], "their_moment_within_spheres_in_the_crystal_μB": [{"Mn": 4.31}, {"Mn": 4.31}]}, "ground_state": {"method": "r²SCAN", "program": "dft", "energy_above_hull_meV_per_atom": 16, "magnetic_order": "ferromagnetic"}, "notes_on_the_results": {"notes": ["The cut breaks 26.8 Pd–Pd (2.79 to 2.84 Å), 8.9 Mn–Pd (2.79 to 2.81 Å) and 8.9 Pd–P (2.36 to 2.50 Å) bonds per nm², for the two new faces together.", "Another cut of this face gives 1.31 J/m²."]}, "run_times": {"this_property": ["The learned potential PET-OMat, first guess at the structure, which DFT may not use (10 atoms): 9 s on 4 vCPUs (Intel Xeon).", "The learned potential PET-OMat, screening and relaxations of candidate slabs, 3 runs (at most 96 atoms): from 83 s (1 face) to 4.2 min (13 faces) on 16 vCPUs (AMD EPYC), summing to 7.0 min.", "r²SCAN relaxation in a fixed cell, 5 runs (spin-polarised, cell with vacuum): from 85 s (40 atoms, 49 k-points, 4 steps) to 13 min (80 atoms, 20 k-points, 5 steps) on 16 vCPUs, summing to 33 min.", "r²SCAN single point, 10 runs (spin-polarised): from 61 s (20 atoms, 700 k-points) to 8.4 min (30 atoms, 84 k-points, cell with vacuum) on 16 vCPUs, summing to 33 min.", "Together these used 19 vCPU-hours.", "These runs were for 5 cuts of its faces together."]}}